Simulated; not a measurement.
{"formula": "KNa3MoO5", "space_group": "C2/m", "property": "refractive index and optical absorption", "method": {"name": "r²SCAN by independent particles, moved to HSE06's gap, without excitons, local fields, phonons or spin–orbit coupling", "program": "dft", "known_error": "In our tests on 54 crystals with direct gaps over 1.2 eV, it missed the refractive index measured below the gap by 3% on average, while Abbe numbers were about a quarter too high, and absorption near the edge was often only half the measured."}, "notes": ["The onsets share the error of HSE06's gap. In our tests on 35 oxides of early transition metals to which it gave over 4 eV, HSE06's gap was always wider than the measured one, mostly an edge of absorption, by 1.0 eV on average.", "Coordinates of k are in the reciprocal axes of the conventional cell.", "The remaining notes are on the crystal's structure and ground state.", "In a wide-gap oxide of Ti, V, Nb, Ta, Mo or W, the gap in r²SCAN is typically 0 to 15% below the measured edge of absorption, by our tests."], "structure": {"cell": {"a": 8.934, "b": 7.439, "c": 9.015, "beta": 104.07}, "sites": [["K", "4g", 0, 0.2493, 0], ["Na", "4i", 0.3099, 0, 0.2275], ["Na", "8j", 0.097, 0.2455, 0.3875], ["Mo", "4i", 0.1913, 0, 0.7595], ["O", "4i", 0.0222, 0, 0.242], ["O", "4i", 0.2451, 0, 0.9659], ["O", "4i", 0.4023, 0, 0.7507], ["O", "8j", 0.1644, 0.2178, 0.6562]], "relaxed_in": "r²SCAN", "starting_structure": "a calculated one from the Open Quantum Materials Database"}, "values": {"refractive_index_at_long_wavelengths": 1.81, "electronic_permittivity": 3.29, "refractive_index_at_589_nm": 1.86, "refractive_index_at_589_nm_by_polarisation": {"along b": 1.79, "perpendicular to the ab plane": 1.81, "along a": 1.98}, "birefringence_at_long_wavelengths": 0.156, "birefringence_at_589_nm": 0.189, "abbe_number": 22, "onset_of_direct_absorption_at_1_per_μm_eV": 4.52, "onset_above_band_gap_eV": 0.01, "onset_of_direct_absorption_at_10_per_μm_eV": 4.79, "direct_absorption_at_589_nm_per_μm": 0, "efficiency_of_an_ideal_solar_cell_0.5_μm_thick_by_direct_absorption_percent": 0.0}, "ground_state": {"method": "r²SCAN", "program": "dft", "energy_above_hull_meV_per_atom": 0, "magnetic_order": "none"}, "notes_on_the_results": {"notes": ["Every transition is moved up by 1.09 eV, which makes the least direct gap 4.51 eV, as in HSE06. That is also its band gap.", "The transition across r²SCAN's least direct gap, at the zone-boundary point k = (0, 0, 0.5), is weak: its Kane energy 2|p|²/m is 0.21 eV, as a mean over polarisations. The first transition at that point whose mean Kane energy is 1 eV or more lies 0.50 eV higher.", "Some polarisation reaches 1 per μm at 4.51 eV, and at 4.62 eV all of them do, a spread of 0.10 eV. The first polarisation lies along b and the last at 21° from a, 90° apart.", "Up to 12 eV, the mean ε₂, smoothed by 0.1 eV, has peaks of 6.0 at 5.1 eV, 2.5 at 6.6 eV, 4.0 at 7.8 eV and 3.0 at 10.3 eV."]}, "run_times": {"this_property": ["HSE06 single point with band energies (20 atoms, 18 k-points, bands at 7 k-points): 22 s on 16 vCPUs (Intel Xeon).", "r²SCAN single point with independent-particle optics (20 atoms, 75 k-points, 152 bands, k·p interpolation between the k-points): 1.9 min on 4 vCPUs (Intel Xeon).", "r²SCAN single point with independent-particle optics (20 atoms, 75 k-points, 1 k-point for the optics, 43 empty bands): 41 s on 4 vCPUs (Intel Xeon).", "Together these used 16 vCPU-minutes."]}}